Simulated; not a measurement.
{"formula": "Si", "space_group": "Fd-3m", "property": "the optical frequencies, with the atoms that move in each", "method": {"name": "lattice dynamics at Γ, starting from the crystal as relaxed in r²SCAN-L", "program": "VASP 6.6.1", "run_in": "r²SCAN-L", "as_run": ["VASP calculated the vibrations at Γ from displacements in r²SCAN-L, for the relaxed crystal."], "in_general": "The harmonic frequencies at the zone centre of the primitive cell are calculated in the ground state's own method and magnetic order, for a metal or an insulator. They leave out the longitudinal shift, anharmonicity and the rest of the zone, so they can't show that a crystal is stable. Against 15 or more crystals' measurements, r²SCAN's and HSE06's highest frequency was typically 2 or 3% off, more if soft. Our DFT code gives the force constants, or VASP the forces on displaced atoms, from which our own scripts take them. The scripts impose the crystal's symmetry and the acoustic sum rule, and find the modes."}, "notes": ["VASP calculated the vibrations at Γ from displacements in r²SCAN-L, for the relaxed crystal."], "structure": {"origin_choice": 2, "cell": {"a": 5.427}, "sites": [["Si", "8a", 0.125, 0.125, 0.125]], "relaxed_in": "r²SCAN-L", "starting_structure": "a measured one from the Crystallography Open Database"}, "values": {"lowest_optical_vibration_at_Γ_in_cm⁻¹": 515, "highest_vibration_at_Γ_without_the_longitudinal_shift_in_cm⁻¹": 515}, "notes_on_the_results": {"notes": ["Optical vibrations at Γ in cm⁻¹: 515 (×3).", "The root mean square of all the frequencies at Γ, with the three acoustic ones as zero, is 364 cm⁻¹."]}, "run_times": {"this_calculation": ["VASP, r²SCAN-L forces in one displaced cell for Γ phonons (2 atoms, 7×7×7 k-mesh): 20 s on 16 vCPUs (Intel Xeon)."]}}